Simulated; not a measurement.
{"formula": "Rb2Cu2TiS4", "space_group": "P4_2/mcm", "property": "surface energy and band edges", "of": {"face": "(1 0 0)", "termination": "half a plane of Cu, with Rb at 1.34 Å beneath it as cut"}, "method": {"name": "r²SCAN on a slab, with HSE06 for the band edges that are marked so", "program": "dft", "known_error": "In our tests on ten faces, ionisation energies were on average 0.4 eV off in HSE06 and 0.8 in r²SCAN, and up to 1.1 and 1.7 too low (MgO), and seven faces' affinities 0.3 and 0.4 eV off on average, and up to 0.9 and 1.2; the surface energy is untested."}, "notes": ["The band edges are the crystal's own, and leave out the face's states in the gap.", "The cut leaves half of one plane on each side, and a face that ends in a whole plane can have very different values.", "The slab is bare and stoichiometric. A learned potential (PET-OMat) chose its cut and starting positions, from which r²SCAN relaxed it, with its middle held. A reconstruction may have been missed.", "The remaining notes are on the crystal's structure and ground state.", "r²SCAN puts Cu's and Ag's filled d levels too high, so such a compound's gap is typically 0.6 to 1.1 eV too narrow, and can close."], "structure": {"cell": {"a": 5.591, "c": 13.294}, "sites": [["Rb", "4i", 0.2611, 0.2611, 0], ["Cu", "4e", 0, 0.5, 0.25], ["Ti", "2b", 0, 0, 0.25], ["S", "8o", 0.2387, 0.2387, 0.3454]], "relaxed_in": "r²SCAN", "starting_structure": "a measured one from the Crystallography Open Database", "slab": {"atoms": 108, "thickness_A": 16.8, "surface_cell": {"a": 11.18, "b": 13.29, "gamma": 90.0}}}, "values": {"surface_energy_J_per_m2": 0.46, "ionisation_energy_eV": 3.71, "electron_affinity_eV": 1.87, "ionisation_energy_hse06_eV": 4.22, "electron_affinity_hse06_eV": 1.58, "gap_at_face_eV": 1.34, "empty_surface_states_below_conduction_bottom_eV": 0.51, "tensile_surface_stress_averaged_over_directions_N_per_m": 0.1, "outer_atoms_move_out_from_slab_middle_A": {"Cu": -0.34}}, "ground_state": {"method": "r²SCAN", "program": "dft", "energy_above_hull_meV_per_atom": 0, "magnetic_order": "none"}, "notes_on_the_results": {"notes": ["The cut breaks 10.8 Rb–S (3.47 Å) and 5.4 Cu–S (2.35 Å) bonds per nm², besides 2.7 Cu–Ti (2.80 Å) contacts, for the two new faces together."]}, "run_times": {"this_property": ["The learned potential PET-OMat, first guess at the structure, which DFT may not use (18 atoms): 9 s on 4 vCPUs (AMD EPYC).", "The learned potential PET-OMat, screening and relaxations of candidate slabs, 3 runs (at most 128 atoms): from 66 s (1 face) to 5.2 min (12 faces) on 16 vCPUs (AMD EPYC), summing to 7.9 min.", "r²SCAN relaxation in a fixed cell, 6 runs (cell with vacuum): from 14 s (18 atoms, 9 k-points, 4 steps) to 3.0 min (54 atoms, 8 k-points, 6 steps) on 16 vCPUs (Intel Xeon), summing to 8.1 min.", "r²SCAN single point, 5 runs: from 12 s (18 atoms, 9 k-points, cell with vacuum) to 34 s (36 atoms, 20 k-points) on 4 vCPUs (Intel Xeon), summing to 1.8 min.", "r²SCAN single point, 7 runs (cell with vacuum): from 20 s (36 atoms, 16 k-points) to 1.8 min (108 atoms, 4 k-points) on 16 vCPUs, summing to 4.9 min.", "r²SCAN single point with band energies, 3 runs (cell with vacuum): from 47 s (36 atoms, 16 k-points, bands at 24 k-points) to 4.2 min (108 atoms, 4 k-points, bands at 12 k-points) on 16 vCPUs (Intel Xeon), summing to 7.9 min.", "r²SCAN single point with band energies, 2 runs (18 atoms, bands at 1 k-point): 10 s (16 k-points) and 14 s (32 k-points) on 4 vCPUs (Intel Xeon).", "HSE06 single point with band energies (18 atoms, 32 k-points, bands at 1 k-point): 27 s on 16 vCPUs (AMD EPYC).", "HSE06 single point, 3 runs (cell with vacuum): from 21 s (18 atoms, 9 k-points) to 5.2 min (72 atoms, 2 k-points) on 16 vCPUs (Intel Xeon), summing to 10 min.", "Together these used 11 vCPU-hours.", "These runs were for 3 cuts of its faces together."]}}